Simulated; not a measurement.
{"formula": "Ag2CrO4", "space_group": "Pnma", "property": "electronic permittivity and Born charges", "method": {"name": "HSE06 perturbation theory, with the ions held, on the structure from r²SCAN", "program": "dft", "known_error": "In our tests of HSE06 on 19 crystals without moments, the electronic permittivity was typically 2% from the measured one, and at worst 35% too low."}, "notes": ["The indices and the reflectance, at normal incidence, hold well below the gap and above the vibrations, and the polarisability is by Clausius and Mossotti's relation. A single permittivity is a mean over directions, and the single index and the reflectance follow from the mean electronic permittivity. The principal indices are listed lowest first, and the birefringence is their spread.", "Tensors have x along a and y in the plane of a and b, and a Born tensor is that of the atom at its site's listed position, with a row for each direction of the field. An element's sites are numbered in the structure's order.", "The structure's stability wasn't tested in HSE06.", "The remaining notes are on the crystal's structure and ground state.", "The gap in r²SCAN is typically 20 to 30% too narrow, by our tests."], "caution": "Some of these results are doubtful; see the notes after them.", "structure": {"cell": {"a": 10.028, "b": 6.942, "c": 5.51}, "sites": [["Ag", "4a", 0, 0, 0], ["Ag", "4c", 0.1355, 0.25, 0.5086], ["Cr", "4c", 0.3176, 0.25, 0.0223], ["O", "4c", 0.1534, 0.25, 0.0782], ["O", "4c", 0.3496, 0.25, 0.729], ["O", "8d", 0.1152, 0.5566, 0.6482]], "relaxed_in": "r²SCAN", "starting_structure": "a measured one from the Crystallography Open Database"}, "values": {"electronic_permittivity": 5.11, "refractive_index": 2.26, "principal_refractive_indices": [2.221, 2.261, 2.296], "birefringence": 0.075, "reflectance_below_the_gap": 0.149, "electronic_polarisability_Å3_per_formula_unit": 13.2, "electronic_permittivity_tensor": [[5.11, 0, 0], [0, 5.27, 0], [0, 0, 4.93]], "born_charges_e": [{"site": "Ag1", "mean": 1.3, "tensor": [[1.4, 0.18, -0.02], [0.01, 1.19, 0.12], [0.2, -0.18, 1.31]]}, {"site": "Ag2", "mean": 1.27, "tensor": [[1.13, 0, 0.05], [0, 1.4, 0], [0.3, 0, 1.29]]}, {"site": "Cr", "mean": 3.91, "tensor": [[3.89, 0, -0.24], [0, 4.17, 0], [-0.38, 0, 3.68]]}, {"site": "O1", "mean": -1.64, "tensor": [[-3.26, 0, 0.61], [0, -0.72, 0], [0.4, 0, -0.94]]}, {"site": "O2", "mean": -1.64, "tensor": [[-0.86, 0, 0.61], [0, -0.69, 0], [0.62, 0, -3.38]]}, {"site": "O3", "mean": -1.6, "tensor": [[-1.16, -0.81, 0.48], [-1.02, -2.67, 0.96], [0.32, 0.84, -0.98]]}]}, "ground_state": {"method": "r²SCAN", "program": "dft", "energy_above_hull_meV_per_atom": 0, "magnetic_order": "none"}, "notes_on_the_results": {"notes": ["Where the gap without exact exchange is narrow or closed, as it is here, HSE06's electronic permittivity can be far off."]}, "run_times": {"this_property": ["HSE06 single point (28 atoms, 12 k-points): 22 s on 16 vCPUs (AMD EPYC).", "HSE06 DFPT permittivity and Born charges with their ground state (28 atoms, 12 k-points, further k-points of its own for the field's response): 3.3 min on 16 vCPUs (AMD EPYC).", "Together these used 59 vCPU-minutes."]}}